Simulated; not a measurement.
{"formula": "Y2Ir3ZnGe4", "space_group": "P-4m2", "property": "electric field gradients and quadrupole couplings", "method": {"name": "r²SCAN", "program": "dft", "known_error": "These runs use's own PAW data, which differ from the ground state's."}, "notes": ["The gradients are for atoms at rest. Vzz is the tensor's principal value of largest size. A coupling is the size of eQVzz/h, for the isotope's tabulated quadrupole moment Q (Stone, IAEA, INDC(NDS)-0833, 2021). A site's number counts its element's sites in the structure's order.", "Spin–orbit coupling is left out, which can move the gradients at and beside Ir. In our tests it moved some heavy elements' by next to nothing, and Bi's in Bi₂Se₃ by over half."], "caution": "Some of these results are doubtful; see the notes after them.", "values": {"sites": {"Y": {"Vzz_1e21_V_per_m2": 3.97, "asymmetry": 0.4}, "Ir1": {"Vzz_1e21_V_per_m2": -11.6, "asymmetry": 0.0, "Vzz_axis": "along c", "isotope": "191Ir", "quadrupole_coupling_size_MHz": 230, "highest_NQR_line_MHz": 115}, "Ir2": {"Vzz_1e21_V_per_m2": 1.27, "asymmetry": 0.42, "Vzz_axis": "at right angles to c", "isotope": "191Ir", "quadrupole_coupling_size_MHz": 25.0, "highest_NQR_line_MHz": 12.9}, "Zn": {"Vzz_1e21_V_per_m2": 1.32, "asymmetry": 0.0, "isotope": "67Zn", "quadrupole_coupling_size_MHz": 3.89, "highest_NQR_line_MHz": 1.17}, "Ge1": {"Vzz_1e21_V_per_m2": -3.42, "asymmetry": 0.0, "isotope": "73Ge", "quadrupole_coupling_size_MHz": 16.2, "highest_NQR_line_MHz": 2.7}, "Ge2": {"Vzz_1e21_V_per_m2": -3.27, "asymmetry": 0.0, "isotope": "73Ge", "quadrupole_coupling_size_MHz": 15.5, "highest_NQR_line_MHz": 2.58}, "Ge3": {"Vzz_1e21_V_per_m2": 5.16, "asymmetry": 0.14, "isotope": "73Ge", "quadrupole_coupling_size_MHz": 24.4, "highest_NQR_line_MHz": 4.07}}}, "structure": {"cell": {"a": 4.177, "c": 10.274}, "sites": [["Y", "2g", 0, 0.5, 0.2556], ["Ir", "1a", 0, 0, 0], ["Ir", "2g", 0, 0.5, 0.6264], ["Zn", "1b", 0.5, 0.5, 0], ["Ge", "1c", 0.5, 0.5, 0.5], ["Ge", "1d", 0, 0, 0.5], ["Ge", "2g", 0, 0.5, 0.8603]], "relaxed_in": "r²SCAN", "starting_structure": "a calculated one from the Alexandria database"}, "ground_state": {"method": "r²SCAN", "program": "dft", "energy_above_hull_meV_per_atom": 75, "magnetic_order": "none"}, "notes_on_the_results": {"notes": ["At Ir2, a coarser mesh of k-points changes the gradient by 10%.", "By Löwdin's projections in the DFT code, Ir1's d orbitals hold 8.21 electrons, and dxy + dx²−y² − (dxz + dyz)/2 − dz² is 0.00, with z along the axis of Vzz; Ir2's d orbitals hold 8.16 electrons, and dxy + dx²−y² − (dxz + dyz)/2 − dz² is +0.01, with z along the axis of Vzz. These counts move charge from anions to cations, so they compare only between sites with like neighbours, and to about 0.03 electron. A positive imbalance makes Vzz more positive, but uneven p orbitals, which aren't counted, often outweigh it.", "The gradient at Ir1 and Ir2 is less sure than the known error says.", "At Y, Zn, Ge1, Ge2 and Ge3, a coarser mesh of k-points may change the gradient by up to a quarter, or by 0.04 × 10²¹ V/m² where it is small."]}, "run_times": {"this_property": ["r²SCAN single point with electric field gradients (10 atoms, 2,250 k-points): 2.7 min on 4 vCPUs (Intel Xeon).", "r²SCAN single point with electric field gradients on a coarser k-mesh as a check (10 atoms, 1,024 k-points): 84 s on 4 vCPUs (Intel Xeon).", "r²SCAN single point (10 atoms, 486 k-points): 30 s on 4 vCPUs (AMD EPYC).", "Together these used 18 vCPU-minutes."]}}